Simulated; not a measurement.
{"formula": "Pt3Ge", "space_group": "I4/mcm", "property": "surface energy and work function", "of": {"face": "(1 0 1)", "termination": "Pt, with PtGe at 0.27 Å beneath it as cut"}, "method": {"name": "r²SCAN on a slab", "program": "dft", "known_error": "In our r²SCAN tests, work functions were 0.2 eV too low on average and up to 0.7 (37 faces of 16 crystals), and five elements' mean surface energies within 21% of measurement; compounds' are untested."}, "notes": ["The surface stress is rough: in our test on one face of a metal, it went from 0.8 to 1.9 N/m with the mesh and the thickness.", "The slab is bare and stoichiometric. A learned potential (PET-OMat) chose its cut and starting positions, from which r²SCAN relaxed it, with its middle held. A reconstruction may have been missed, and no other thickness was tried.", "The values leave out spin–orbit coupling.", "The remaining notes are on the crystal's structure and ground state.", "A real form can lie above another if it is made at high pressure or temperature. DFT can also misrank two forms, as r²SCAN puts rutile above anatase, and hcp Co above bcc."], "caution": "The crystal's structure or ground state is in some doubt; see the notes after the results.", "values": {"surface_energy_J_per_m2": 1.33, "work_function_eV": 5.31, "tensile_surface_stress_averaged_over_directions_N_per_m": 4.8, "outer_atoms_move_out_from_slab_middle_A": {"Pt": -0.16}}, "structure": {"cell": {"a": 5.531, "c": 7.989}, "sites": [["Pt", "4a", 0, 0, 0.25], ["Pt", "8h", 0.1914, 0.6914, 0], ["Ge", "4b", 0, 0.5, 0.25]], "relaxed_in": "r²SCAN", "starting_structure": "a calculated one from the Materials Project", "slab": {"atoms": 24, "thickness_A": 13.6, "surface_cell": {"a": 5.53, "b": 5.59, "gamma": 119.6}}}, "ground_state": {"method": "r²SCAN", "program": "dft", "energy_above_hull_meV_per_atom": 13, "magnetic_order": "none"}, "notes_on_the_results": {"notes": ["The cut breaks 26.1 Pt–Pt (2.83 to 2.99 Å) and 14.9 Pt–Ge (2.50 to 2.77 Å) bonds per nm², besides 7.4 Pt–Ge (3.13 Å) contacts, for the two new faces together.", "The remaining notes are on the crystal's structure and ground state.", "Another structure of this formula, one built by analogy with a form of Pt₃Si, in space group C2/m, lies 11 meV per atom below the crystal.", "Spin–orbit coupling takes the ground state's density of states at the Fermi level from 0.17 to 0.20 per eV per atom."]}, "run_times": {"this_property": ["The learned potential PET-OMat, first guess at the structure, which DFT may not use (8 atoms): 7 s on 4 vCPUs (Intel Xeon).", "The learned potential PET-OMat, screening and relaxations of candidate slabs, 3 runs (at most 112 atoms): from 41 s (1 face) to 3.2 min (12 faces) on 16 vCPUs, summing to 5.0 min.", "r²SCAN relaxation in a fixed cell, 5 runs (cell with vacuum): from 57 s to 3.7 min (both of those: 24 atoms, 49 k-points, 4 steps) on 16 vCPUs, summing to 12 min.", "r²SCAN single point, 6 runs: from 25 s to 68 s (both of those: 24 atoms, 100 k-points, cell with vacuum) on 16 vCPUs (AMD EPYC), summing to 4.4 min.", "r²SCAN single point, 3 runs (8 atoms): from 40 s (1,700 k-points) to 62 s (1,500 k-points) on 4 vCPUs (AMD EPYC), summing to 2.4 min.", "Together these used 6.0 vCPU-hours.", "These runs were for 5 cuts of its faces together."]}}